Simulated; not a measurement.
{"formula": "GaF3", "space_group": "Pm-3m", "property": "effective masses", "method": {"name": "r²SCAN without spin–orbit coupling or phonons, as the bare bands' conductivity masses, averaged over each edge's carriers at 300 K", "program": "The DFT code and BoltzTraP2 26.3.1", "known_error": "We have no test on bands as narrow as its holes', whose masses depend strongly on the functional, and whose real carriers often hop as small polarons, while in our tests the electrons' masses of 12 semiconductors were 8% off HSE06's."}, "notes": ["The distance to the next band is the least at one k-point, among the states within 0.1 eV of the edge.", "The remaining notes are on the crystal's structure and ground state.", "The gap of a halide in r²SCAN is typically 25 to 35% too narrow, by our tests."], "structure": {"cell": {"a": 3.761}, "sites": [["Ga", "1a", 0, 0, 0], ["F", "3d", 0.5, 0, 0]], "relaxed_in": "r²SCAN", "starting_structure": "a calculated one from the Alexandria database"}, "values": {"electron_mass_mₑ": 0.42, "electron_density_of_states_mass_mₑ": 0.42, "effective_density_of_conduction_states_at_300_K_per_cm3": 6.9e+18, "conduction_bottom_at": "Γ", "distance_to_the_next_conduction_band_eV": "over 5", "hole_mass_mₑ": 3.3, "hole_density_of_states_mass_mₑ": 15, "effective_density_of_valence_states_at_300_K_per_cm3": 1.5e+21, "valence_top_at": "R", "distance_to_the_next_valence_band_eV": 0.0}, "ground_state": {"method": "r²SCAN", "program": "dft", "energy_above_hull_meV_per_atom": 29, "magnetic_order": "none"}, "notes_on_the_results": {"notes": ["Electrons, whose edge lies at Γ: 0.42 mₑ in all directions. Their density-of-states mass, with all bands and valleys, is 0.42 mₑ. At the edge's own wavevector, the next band lies 5.36 eV higher. Among the states within 0.1 eV of the edge, that vertical distance falls to about 5.31 eV.", "Three bands meet at the valence top, to within 5 meV.", "The remaining notes are on the crystal's structure and ground state.", "The crystal lies 29 meV per atom above another structure of this formula, a measured one (COD 8100893) in space group R-3c."]}, "run_times": {"this_property": ["r²SCAN single point with band energies, 6 runs (4 atoms, 256 k-points): from 3 s (bands at 32 k-points) to 6 s (bands at 320 k-points) on 4 vCPUs (AMD EPYC), summing to 28 s.", "BoltzTraP2, band interpolation and Boltzmann transport (4 atoms, 4 bands, 231 irreducible k-points): 8 s on 4 vCPUs (AMD EPYC).", "Together these used 2.4 vCPU-minutes."]}}